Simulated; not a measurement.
{"material": "amorphous Zn₀.₈La₀.₂O₁.₁ on monolayer MoSe₂", "family": "amorphous insulators on monolayer channels", "design": {"channel": "MoSe2", "host": "Zn", "guest": "La", "share": 0.2, "nitrogen": 0}, "what": "one cell of amorphous Zn₀.₈La₀.₂O₁.₁", "formula": "La12Zn48O66", "method": "Quenched from the melt with the learned potential PET-MAD, which also gave the vibrations, and relaxed with its cell in r²SCAN (our DFT code). The gap with vibrations is from one snapshot, so its difference from the gap at rest is noisy. A gap is at Γ. It passes over one filled level for every 20 anions, and up to as many empty ones that are spread over fewer than ten atoms. The optical permittivity is from r²SCAN in VASP.", "check_against_measurements": {"summary": "This method failed its check, against 20 barriers for holes by photoemission on MoS₂ and WS₂ of one or more layers. A change of insulator was 1.31 eV off (root mean square), where 0.5 was allowed and predicting no change gives 1.28. The values were 1.0 eV off, and the worst, one each of TiO₂ and ZnO, 2.5 eV. Three changes of channel on silica were 0.95 eV off, against 0.57. Six conduction edges by internal photoemission were from 0.4 eV too low to 1.4 eV too high. These figures are from before hydrogen was tethered to the anions in the melt. The channel's gap, which the barrier for electrons subtracts, is unchecked, as are the density, the permittivity and the bonds.", "properties": {}}, "caveats": ["By our own rule, a cell is partly crystallised if its cations' strongest Bragg peak is over half a perfect crystal's. Glassy ones have 0.15 to 0.4 of it, and some lie between.", "The hybrid's gaps of these glasses can miss those of real films by about 2 eV either way. Silica's is 9.9 eV against a measured 8.9 (Afanas'ev and Stesmans, 2000)."], "quench_ps": 15.6, "partly_crystallised": false, "density_g_cm3": 5.494, "optical_permittivity_zz": 4.0, "gap_ev": {"r2scan": 2.015, "hse06": 3.18, "dielectric_dependent_pbe0": 3.908, "dielectric_dependent_pbe0_with_vibrations": 3.77}, "cations": {"La": {"anions_around": 7.083, "median_bond_angstrom": 2.469}, "Zn": {"anions_around": 3.812, "median_bond_angstrom": 1.974}}, "largest_force_left_ev_angstrom": 0.037, "structure_from_learned_potential": {"lattice_angstrom": [[12.107, 0.0, 0.0], [0.0, 12.107, 0.0], [0.0, 0.0, 12.107]], "sites_fractional": [["O", 0.6722, 0.6901, 0.1044], ["Zn", 0.3076, 0.4587, 0.4215], ["O", 0.1858, 0.1468, 0.4293], ["Zn", 0.0647, 0.5359, 0.4384], ["O", 0.7832, 0.2222, 0.2161], ["O", 0.8089, 0.2362, 0.925], ["O", 0.5418, 0.499, 0.029], ["O", 0.2291, 0.9709, 0.9478], ["La", 0.7313, 0.5319, 0.5415], ["Zn", 0.396, 0.8496, 0.6497], ["O", 0.292, 0.4986, 0.1699], ["O", 0.612, 0.1279, 0.048], ["O", 0.608, 0.9204, 0.1498], ["O", 0.5719, 0.9096, 0.4067], ["Zn", 0.638, 0.811, 0.5157], ["O", 0.0737, 0.7145, 0.809], ["Zn", 0.5372, 0.0663, 0.1847], ["O", 0.1572, 0.4151, 0.3798], ["La", 0.2712, 0.7831, 0.8824], ["Zn", 0.2318, 0.6291, 0.0908], ["La", 0.8131, 0.8216, 0.0587], ["Zn", 0.2717, 0.6034, 0.6494], ["Zn", 0.6608, 0.6368, 0.2545], ["Zn", 0.1022, 0.2775, 0.4471], ["Zn", 0.4455, 0.6825, 0.445], ["La", 0.9405, 0.4466, 0.0107], ["O", 0.834, 0.6273, 0.6897], ["Zn", 0.7654, 0.6365, 0.8379], ["Zn", 0.6149, 0.4439, 0.7986], ["Zn", 0.4617, 0.3762, 0.5753], ["O", 0.9294, 0.489, 0.5092], ["O", 0.8331, 0.0101, 0.0342], ["O", 0.7652, 0.5752, 0.346], ["O", 0.3179, 0.6154, 0.3769], ["Zn", 0.2982, 0.9133, 0.1673], ["O", 0.1381, 0.634, 0.558], ["O", 0.1117, 0.5511, 0.0124], ["O", 0.0956, 0.3232, 0.6113], ["O", 0.0006, 0.8434, 0.9828], ["Zn", 0.0349, 0.9383, 0.6018], ["Zn", 0.8257, 0.3447, 0.8059], ["O", 0.8789, 0.6342, 0.9854], ["O", 0.1702, 0.9848, 0.6554], ["O", 0.3582, 0.8084, 0.5031], ["Zn", 0.7518, 0.096, 0.1317], ["Zn", 0.1661, 0.4018, 0.2154], ["Zn", 0.2376, 0.4858, 0.9092], ["Zn", 0.3929, 0.5947, 0.2376], ["O", 0.7752, 0.0195, 0.369], ["Zn", 0.6828, 0.2859, 0.5685], ["O", 0.375, 0.9451, 0.771], ["O", 0.4091, 0.1366, 0.8863], ["O", 0.467, 0.7888, 0.9773], ["Zn", 0.6845, 0.8974, 0.2897], ["O", 0.0347, 0.9091, 0.4456], ["Zn", 0.4106, 0.9339, 0.4163], ["O", 0.0135, 0.3605, 0.1737], ["O", 0.2642, 0.942, 0.3248], ["Zn", 0.8763, 0.1369, 0.3302], ["Zn", 0.0563, 0.2025, 0.1784], ["O", 0.9156, 0.8992, 0.6895], ["Zn", 0.5283, 0.6786, 0.6894], ["Zn", 0.0806, 0.282, 0.7717], ["Zn", 0.878, 0.6888, 0.345], ["O", 0.9829, 0.3905, 0.8245], ["O", 0.8091, 0.338, 0.6518], ["Zn", 0.2447, 0.0663, 0.5506], ["O", 0.1823, 0.1839, 0.8222], ["La", 0.6402, 0.3232, 0.0652], ["O", 0.3821, 0.0448, 0.1341], ["O", 0.942, 0.2559, 0.4204], ["O", 0.7971, 0.7813, 0.4852], ["O", 0.4898, 0.3202, 0.1883], ["O", 0.3951, 0.0646, 0.5107], ["O", 0.6304, 0.1415, 0.5735], ["Zn", 0.4231, 0.2934, 0.845], ["O", 0.0068, 0.077, 0.2568], ["O", 0.2388, 0.7827, 0.1138], ["O", 0.5724, 0.6559, 0.5308], ["Zn", 0.5638, 0.3102, 0.3357], ["La", 0.8485, 0.391, 0.3006], ["Zn", 0.6736, 0.1581, 0.8843], ["O", 0.2179, 0.2464, 0.1895], ["La", 0.1799, 0.7596, 0.4066], ["O", 0.3846, 0.2781, 0.6866], ["O", 0.328, 0.3604, 0.9581], ["O", 0.6884, 0.3606, 0.4202], ["O", 0.756, 0.4726, 0.8869], ["Zn", 0.0318, 0.6812, 0.9635], ["Zn", 0.1166, 0.0202, 0.3506], ["La", 0.0224, 0.5517, 0.698], ["O", 0.0582, 0.1293, 0.0261], ["Zn", 0.6816, 0.8886, 0.7742], ["La", 0.4876, 0.9834, 0.9586], ["La", 0.3494, 0.1829, 0.32], ["Zn", 0.8814, 0.9015, 0.3979], ["O", 0.823, 0.8165, 0.2607], ["O", 0.7819, 0.8015, 0.8538], ["O", 0.6224, 0.0274, 0.8185], ["Zn", 0.533, 0.7761, 0.1214], ["La", 0.2578, 0.1763, 0.0053], ["Zn", 0.8482, 0.7715, 0.632], ["O", 0.592, 0.6073, 0.814], ["Zn", 0.4854, 0.6247, 0.9389], ["O", 0.3682, 0.7042, 0.7237], ["O", 0.7793, 0.4472, 0.1264], ["Zn", 0.9349, 0.3327, 0.562], ["Zn", 0.6332, 0.0684, 0.4361], ["O", 0.3366, 0.4786, 0.5767], ["La", 0.484, 0.1027, 0.6845], ["Zn", 0.0815, 0.9716, 0.009], ["O", 0.5849, 0.2984, 0.8635], ["O", 0.1981, 0.4883, 0.7578], ["Zn", 0.9117, 0.1347, 0.9792], ["Zn", 0.704, 0.555, 0.0299], ["O", 0.578, 0.842, 0.6638], ["O", 0.3248, 0.6134, 0.9518], ["Zn", 0.2361, 0.0367, 0.7939], ["Zn", 0.2504, 0.3657, 0.6616], ["Zn", 0.9528, 0.8291, 0.8257], ["O", 0.5447, 0.1407, 0.3221], ["O", 0.0305, 0.6578, 0.3399], ["O", 0.5096, 0.6909, 0.2649], ["Zn", 0.4089, 0.4185, 0.0863], ["O", 0.421, 0.3378, 0.4199], ["O", 0.5989, 0.4193, 0.6378]]}, "structure_after_r2scan": {"lattice_angstrom": [[11.93, -0.021, -0.279], [-0.021, 12.089, -0.045], [-0.279, -0.045, 12.291]], "sites_fractional": [["O", 0.68, 0.6941, 0.0991], ["Zn", 0.3099, 0.4523, 0.4139], ["O", 0.1855, 0.1452, 0.4419], ["Zn", 0.0647, 0.5363, 0.4382], ["O", 0.7799, 0.2171, 0.2104], ["O", 0.8165, 0.2376, 0.9249], ["O", 0.5386, 0.5035, 0.0255], ["O", 0.2408, 0.9584, 0.9432], ["La", 0.7295, 0.5269, 0.5334], ["Zn", 0.4097, 0.8544, 0.6445], ["O", 0.2901, 0.5075, 0.1709], ["O", 0.6028, 0.1325, 0.0437], ["O", 0.6153, 0.9327, 0.1486], ["O", 0.5731, 0.9081, 0.4063], ["Zn", 0.6378, 0.8061, 0.512], ["O", 0.0686, 0.7186, 0.8008], ["Zn", 0.535, 0.0749, 0.1824], ["O", 0.1528, 0.4136, 0.3783], ["La", 0.2668, 0.785, 0.8467], ["Zn", 0.2274, 0.6365, 0.0822], ["La", 0.8257, 0.8207, 0.0653], ["Zn", 0.2722, 0.6036, 0.6413], ["Zn", 0.6543, 0.6318, 0.243], ["Zn", 0.1038, 0.2784, 0.4487], ["Zn", 0.4305, 0.6649, 0.474], ["La", 0.9399, 0.4444, 0.01], ["O", 0.8287, 0.6245, 0.6897], ["Zn", 0.769, 0.635, 0.8381], ["Zn", 0.6153, 0.4407, 0.7956], ["Zn", 0.4598, 0.3729, 0.5768], ["O", 0.9288, 0.4879, 0.5064], ["O", 0.8284, 0.0081, 0.0256], ["O", 0.7576, 0.5696, 0.3406], ["O", 0.3158, 0.6094, 0.3807], ["Zn", 0.306, 0.908, 0.1786], ["O", 0.1352, 0.6371, 0.5543], ["O", 0.1108, 0.5506, 0.0044], ["O", 0.0943, 0.3235, 0.613], ["O", 0.0099, 0.8405, 0.9825], ["Zn", 0.0367, 0.9332, 0.6067], ["Zn", 0.8299, 0.3435, 0.8035], ["O", 0.8788, 0.6344, 0.9825], ["O", 0.1737, 0.983, 0.6664], ["O", 0.355, 0.8063, 0.5031], ["Zn", 0.7451, 0.0886, 0.1244], ["Zn", 0.1702, 0.405, 0.2158], ["Zn", 0.2366, 0.4911, 0.9069], ["Zn", 0.3728, 0.635, 0.2398], ["O", 0.7763, 0.0186, 0.3783], ["Zn", 0.6843, 0.2829, 0.5679], ["O", 0.3847, 0.9462, 0.7662], ["O", 0.3901, 0.1376, 0.8788], ["O", 0.4703, 0.793, 0.9707], ["Zn", 0.683, 0.8988, 0.2908], ["O", 0.0395, 0.9074, 0.4509], ["Zn", 0.412, 0.928, 0.4192], ["O", 0.0137, 0.3578, 0.1714], ["O", 0.2657, 0.9537, 0.3272], ["Zn", 0.8712, 0.1343, 0.328], ["Zn", 0.0568, 0.2003, 0.1857], ["O", 0.9137, 0.8998, 0.6882], ["Zn", 0.5409, 0.6798, 0.6939], ["Zn", 0.0792, 0.2836, 0.7684], ["Zn", 0.8702, 0.6862, 0.347], ["O", 0.9879, 0.3969, 0.825], ["O", 0.8151, 0.3368, 0.6511], ["Zn", 0.2455, 0.0575, 0.5588], ["O", 0.1598, 0.1768, 0.8384], ["La", 0.6357, 0.3267, 0.0611], ["O", 0.3769, 0.041, 0.1327], ["O", 0.9417, 0.2551, 0.4173], ["O", 0.7987, 0.7745, 0.4843], ["O", 0.496, 0.3262, 0.1859], ["O", 0.3969, 0.0548, 0.5199], ["O", 0.6329, 0.1383, 0.5757], ["Zn", 0.4149, 0.2958, 0.8485], ["O", 0.0029, 0.0762, 0.2598], ["O", 0.2583, 0.7579, 0.1839], ["O", 0.5735, 0.6525, 0.5367], ["Zn", 0.5615, 0.3102, 0.3334], ["La", 0.8473, 0.3886, 0.296], ["Zn", 0.6775, 0.1584, 0.8898], ["O", 0.2204, 0.2473, 0.196], ["La", 0.1774, 0.7588, 0.3925], ["O", 0.3802, 0.2807, 0.6882], ["O", 0.3252, 0.3649, 0.9614], ["O", 0.6914, 0.3552, 0.4212], ["O", 0.757, 0.4675, 0.8868], ["Zn", 0.0303, 0.6781, 0.9493], ["Zn", 0.1126, 0.0211, 0.3586], ["La", 0.0209, 0.5505, 0.6916], ["O", 0.0644, 0.1185, 0.0383], ["Zn", 0.6845, 0.8945, 0.7781], ["La", 0.4785, 0.9841, 0.955], ["La", 0.3443, 0.1709, 0.3298], ["Zn", 0.8818, 0.8987, 0.4044], ["O", 0.8246, 0.8191, 0.2643], ["O", 0.7848, 0.8021, 0.8552], ["O", 0.6203, 0.0296, 0.822], ["Zn", 0.541, 0.784, 0.1137], ["La", 0.2556, 0.1832, 0.0125], ["Zn", 0.8451, 0.7689, 0.6339], ["O", 0.5919, 0.6049, 0.82], ["Zn", 0.4826, 0.6302, 0.9385], ["O", 0.376, 0.705, 0.7127], ["O", 0.7797, 0.45, 0.1234], ["Zn", 0.9316, 0.329, 0.5558], ["Zn", 0.6335, 0.066, 0.4394], ["O", 0.3373, 0.4794, 0.5703], ["La", 0.4892, 0.1102, 0.6865], ["Zn", 0.0958, 0.9685, 0.0017], ["O", 0.58, 0.295, 0.8597], ["O", 0.205, 0.4965, 0.7532], ["Zn", 0.9163, 0.1308, 0.983], ["Zn", 0.7034, 0.5585, 0.0236], ["O", 0.5861, 0.8406, 0.6602], ["O", 0.3157, 0.6295, 0.9482], ["Zn", 0.2477, 0.0489, 0.7993], ["Zn", 0.249, 0.3724, 0.6574], ["Zn", 0.9474, 0.8357, 0.8278], ["O", 0.5412, 0.139, 0.3238], ["O", 0.0242, 0.6532, 0.3355], ["O", 0.5134, 0.7033, 0.2473], ["Zn", 0.4082, 0.4322, 0.0956], ["O", 0.4214, 0.332, 0.4207], ["O", 0.602, 0.4156, 0.6369]]}, "run_times": ["r²SCAN and HSE06 on the channel in our DFT code, 2 runs (3 to 12 atoms): 10 to 58 s each on 16 vCPUs (AMD EPYC).", "melt, quench and vibrations of the glass with PET-MAD, 6 runs (126 atoms): 1,980 to 3,028 s each on 4 vCPUs (AMD EPYC).", "r²SCAN relaxation of the glass in our DFT code, 6 runs (126 atoms): 146 to 790 s each on 16 vCPUs (AMD EPYC).", "levels of the glass in our DFT code, once with HSE06 and twice with dielectric-dependent PBE0, 6 runs (126 atoms): 514 to 876 s each on 16 vCPUs (AMD EPYC).", "melt and quench of the film with PET-MAD, 16 runs (159 atoms): 1,170 to 3,720 s each on 4 vCPUs (AMD EPYC, Intel Xeon).", "relaxation of the sheet on the film with PET-MAD and D3, 16 runs (195 atoms): 300 to 738 s each on 4 vCPUs (AMD EPYC, Intel Xeon).", "r²SCAN+rVV10 relaxation of the stack in our DFT code, 16 runs (195 atoms): 84 to 333 s each on 16 vCPUs (AMD EPYC, Intel Xeon)."]}